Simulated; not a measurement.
{"formula": "FePtO2", "space_group": "R-3m", "property": "orbital make-up of the electronic states", "method": {"name": "r²SCAN+U (U = 2.5 eV on Fe), with Löwdin's projections of the states", "program": "our DFT code", "known_error": "In our tests on eleven compounds of Cr to Ni, VASP's U, which acts on other orbitals than our DFT code's, gave the d states 1 to 9 points more of the valence edge, in one made the lowest empty state another band's, and moved the d states' centre up by up to 0.4 eV and the anion's p down by up to 0.6 in the five where those were compared, while another choice of orbitals often changes a share by 10 to 60% of itself."}, "notes": ["Our DFT code projects the states on free atoms' orbitals, made orthogonal by Löwdin's method, and our own script averages over energy, so counts and shares are approximate.", "A shell's centre is the mean energy of the middle 80% of its filled states, over all its element's atoms, and its marks are the means around their 10% and 90% points. Its count includes its share of the bonds, so a formally empty shell has one too.", "What a shell has below the lowest energy that is counted, as in the 2s bands of N, O and F, is left out, so its count can be short.", "Energies are from the Fermi level, and states are counted down to −12 eV. A shell may have gaps between its marks, so its centre is a mean and needn't be a level. Weight in a distant band can pull a mark far out, and the centre too.", "The U lowers the filled states of the shell that it acts on and raises the empty ones, so these figures depend on its size.", "Densities of states are of both spins, and are converged to about 5%, except beside narrow peaks and in dips. Those at the Fermi level are averaged over about 0.1 eV, so beside a steep edge they take in its tail.", "The rest of the states lies in shells that aren't named, such as most elements' outer s, or in no orbital, as between the atoms. Most metals' empty p shells aren't projected on, so their neighbours' counts and shares take in part of that weight.", "These states are calculated without spin–orbit coupling, which would split Pt 5d.", "The remaining notes are on the crystal's structure and ground state.", "r²SCAN+U can choose the wrong magnetic order, or give one to a crystal that really has none."], "caution": "The crystal's structure or ground state is in some doubt; see the notes after the results.", "structure": {"cell": {"a": 2.959, "c": 18.379}, "sites": [["Fe", "3a", 0, 0, 0], ["Pt", "3b", 0, 0, 0.5], ["O", "6c", 0, 0, 0.3907]], "relaxed_in": "r²SCAN+U (U = 2.5 eV on Fe)", "starting_structure": "a calculated one from the Open Quantum Materials Database"}, "values": {"filled_shells": {"Fe 3d": {"electrons_per_atom": 5.7, "centre_eV": -7.36, "lower_mark_eV": -9.1, "upper_mark_eV": -3.3}, "Pt 5d": {"electrons_per_atom": 8.6, "centre_eV": -2.73, "lower_mark_eV": -5.8, "upper_mark_eV": -0.9}, "O 2p": {"electrons_per_atom": 5.1, "centre_eV": -5.5, "lower_mark_eV": -8.5, "upper_mark_eV": -2.3}}, "states_at_the_fermi_level_per_eV_per_atom": 0.11, "mean_states_per_eV_per_atom_in_ranges_from_the_fermi_level": {"−1.5 to 0 eV": 0.51, "−0.3 to 0 eV": 0.15, "0 to 0.3 eV": 0.12, "0 to 1.5 eV": 0.66}, "shares_at_the_fermi_level_percent": {"Pt 5d": 73, "Fe 3d": 6, "O 2p": 4, "the rest": 16}, "states_at_the_fermi_level_per_eV_per_atom_of_its_element": {"Fe 3d": 0.029, "Pt 5d": 0.33, "O 2p": 0.01}}, "ground_state": {"method": "r²SCAN+U", "program": "our DFT code", "energy_above_hull_meV_per_atom": 72, "magnetic_order": "antiferromagnetic"}, "notes_on_the_results": {"notes": ["Within 1.5 eV of the Fermi level the density of states, per eV and atom and averaged over about 0.1 eV, is highest (1.08) at +1.20 eV. It stays above half of that from +0.53 to +1.43 eV. Within 1.5 eV of the Fermi level it is lowest (0.11) at +0.05 eV.", "The remaining notes are on the crystal's structure and ground state.", "In its magnetic order, a distortion strains the crystal by up to 0.3% and shifts atoms by up to 0.01 Å, which is averaged out in the structure that is given.", "The electrons with a U may settle in several states, and this is the lowest that a search found in this cell.", "The crystal comes out as a metal with its U, which suits insulators: a U favours moments, and an order of charges or orbitals that would open a gap can be missed."]}, "run_times": {"this_property": ["Our DFT code, r²SCAN+U single point with density of states (16 atoms, 7×7×7 k-mesh, 1,872-point k-mesh for the density of states, spin-polarised): 2.3 min on 16 vCPUs (AMD EPYC)."]}}